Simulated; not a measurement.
{"formula": "Ca5AgAu4", "space_group": "P4/mmm", "property": "plasma frequency and Fermi velocity", "method": {"name": "r²SCAN", "program": "The DFT code and BoltzTraP2 26.3.1", "known_error": "In our tests on 28 metals, its plasma frequencies missed the measured ones by 13% in the median and were mostly too high, most of all in the magnets Fe and FeSn, at 1.7 and 2.6 times the measured."}, "notes": ["BoltzTraP2 interpolated the bands from 3731 irreducible k-points. The sums over the Fermi surface are at 300 K, without spin–orbit coupling. The plasma frequency is Drude's, unscreened. All electrons are taken to have one mean free path λ, which isn't calculated. Correlations that make electrons heavier are left out."], "values": {"plasma_frequency_eV": 6.27, "rms_fermi_velocity_1e5_m_per_s": 7.25, "resistivity_times_mean_free_path_1e-16_ohm_m2": 10.1, "lowest_plasma_frequency_eV": 6.2, "highest_plasma_frequency_eV": 6.4, "resistivity_times_mean_free_path_along_best_axis_1e-16_ohm_m2": 10.1, "resistivity_times_mean_free_path_along_worst_axis_1e-16_ohm_m2": 10.1}, "structure": {"cell": {"a": 3.623, "c": 18.111}, "sites": [["Ca", "1a", 0, 0, 0], ["Ca", "2g", 0, 0, 0.1982], ["Ca", "2g", 0, 0, 0.3945], ["Ag", "1d", 0.5, 0.5, 0.5], ["Au", "2h", 0.5, 0.5, 0.0992], ["Au", "2h", 0.5, 0.5, 0.2986]], "relaxed_in": "r²SCAN", "starting_structure": "a calculated one from the Alexandria database"}, "ground_state": {"method": "r²SCAN", "program": "dft", "energy_above_hull_meV_per_atom": 36, "magnetic_order": "none"}, "notes_on_the_results": {"notes": ["The plasma frequency is 6.20 eV in the ab plane and 6.40 along c, with a root mean square of 6.27. On their own k-mesh, these sums have 0.68 states per eV and atom at the Fermi level."]}, "run_times": {"this_property": ["r²SCAN single point with band energies (10 atoms, 256 k-points, bands at 45 k-points): 20 s on 4 vCPUs (AMD EPYC).", "r²SCAN single point with band energies, 14 runs (10 atoms, 256 k-points): from 13 s (bands at 242 k-points) to 28 s (bands at 933 k-points) on 16 vCPUs (AMD EPYC), summing to 4.8 min.", "BoltzTraP2, band interpolation and Boltzmann transport, 5 runs (10 atoms): from 18 s (10 bands, 45 irreducible k-points) to 42 s (11 bands, 1,404 irreducible k-points) on 4 vCPUs (AMD EPYC), summing to 2.4 min.", "BoltzTraP2, band interpolation and Boltzmann transport (10 atoms, 11 bands, 3,731 irreducible k-points): 88 s on 32 vCPUs (AMD EPYC).", "Together these used 2.2 vCPU-hours."]}}